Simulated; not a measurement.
{"formula": "Cs2AgCuBr4Cl2", "space_group": "I4/mmm", "property": "electric field gradients and quadrupole couplings", "method": {"name": "r²SCAN+U+rVV10 (U = 3 eV on Cu)", "program": "dft", "known_error": "In our tests on 74 crystals, none a known magnet or with a U, 83 quadrupole couplings lay typically 10% from the measured ones, but small ones can be far off, and in four salts with nearly degenerate d orbitals Fe's Mössbauer splittings were mostly 1.6 to 3 times too large."}, "notes": ["The gradients are for atoms at rest. Vzz is the tensor's principal value of largest size. A coupling is the size of eQVzz/h, for the isotope's tabulated quadrupole moment Q (Stone, IAEA, INDC(NDS)-0833, 2021)."], "caution": "Some of these results are doubtful; see the notes after them.", "values": {"sites": {"Cs": {"Vzz_1e21_V_per_m2": 0.32, "asymmetry": 0.0, "isotope": "133Cs", "quadrupole_coupling_size_MHz": 0.026, "highest_NQR_line_MHz": 0.006}, "Ag": {"Vzz_1e21_V_per_m2": -7.76, "asymmetry": 0.0}, "Cu": {"Vzz_1e21_V_per_m2": -6.89, "asymmetry": 0.0, "Vzz_axis": "along c", "isotope": "63Cu", "quadrupole_coupling_size_MHz": 36.7, "highest_NQR_line_MHz": 18.3}, "Br": {"Vzz_1e21_V_per_m2": 49.1, "asymmetry": 0.06, "isotope": "79Br", "quadrupole_coupling_size_MHz": 367, "highest_NQR_line_MHz": 183}, "Cl": {"Vzz_1e21_V_per_m2": 16.2, "asymmetry": 0.0, "isotope": "35Cl", "quadrupole_coupling_size_MHz": 32.1, "highest_NQR_line_MHz": 16.0}}}, "structure": {"cell": {"a": 7.357, "c": 10.781}, "sites": [["Cs", "4d", 0, 0.5, 0.25], ["Ag", "2a", 0, 0, 0], ["Cu", "2b", 0, 0, 0.5], ["Br", "8h", 0.2706, 0.2706, 0], ["Cl", "4e", 0, 0, 0.2241]], "relaxed_in": "r²SCAN+U+rVV10 (U = 3 eV on Cu)", "starting_structure": "a calculated one from the Open Quantum Materials Database"}, "ground_state": {"method": "r²SCAN+U+rVV10", "program": "dft", "energy_above_hull_meV_per_atom": 21, "magnetic_order": "none"}, "notes_on_the_results": {"notes": ["By Löwdin's projections, Cu's d orbitals hold 9.61 electrons, and dxy + dx²−y² − (dxz + dyz)/2 − dz² is −0.33, with z along the axis of Vzz. These counts move charge from anions to cations, so they compare only between sites with like neighbours, and to about 0.03 electron. A positive imbalance makes Vzz more positive, but uneven p orbitals, which aren't counted, often outweigh it.", "At Cs, Ag, Br and Cl, a coarser mesh of k-points may change the gradient by up to a quarter, or by 0.04 × 10²¹ V/m² where it is small.", "The remaining notes are on the crystal's structure and ground state.", "The crystal comes out as a metal with its U, which suits insulators: a U favours moments, and an order of charges or orbitals that would open a gap can be missed."]}, "run_times": {"this_property": ["r²SCAN+U+rVV10 single point with electric field gradients, 2 runs (10 atoms): 34 s (9×9×9 k-mesh) and 54 s (11×11×11 k-mesh) on 16 vCPUs (Intel Xeon).", "r²SCAN+U+rVV10 single point (10 atoms, 7×7×7 k-mesh): 38 s on 4 vCPUs (Intel Xeon).", "Together these used 26 vCPU-minutes."]}}